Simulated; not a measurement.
{"formula": "CoPt12In3", "space_group": "P4/mmm", "property": "magnetocrystalline anisotropy and orbital moments", "method": {"name": "r²SCAN with spin–orbit coupling, in the projected form, by second variation, summed by tetrahedra", "program": "dft", "known_error": "On 20 ferromagnetic metals in our tests, given their measured structures and orders, it had the measured easy direction for 16 and the anisotropy constant within a factor of two for 10, but another order can reverse its sign. r²SCAN has no unique form for spins that can tilt. On 60 random magnets with small cells, in the DFT code but with smearing, older PAW data and coarser k-meshes, the spin–orbit part in its multicollinear form, which we trust less, differed from the projected form's by a median of 21%, and had the other sign for 6. In the projected form, second variation came within 10% of self-consistent runs for 56 of the 58 of those that had both."}, "notes": ["With so heavy an element, second variation can be a third off a self-consistent result.", "The anisotropy is for 0 K, and includes the dipolar energy. We haven't tested the orbital moments against measurements.", "An element's sites are numbered as they come in the structure.", "The remaining notes are on the crystal's structure and ground state.", "r²SCAN puts the magnetic metals Cr, Fe and Co too low in energy beside many of their compounds, so one that has been made can seem unstable, most of all where that element is among its competing phases.", "r²SCAN can give a metal moments that are too large, or that the real one lacks, and can choose the wrong order."], "caution": "The crystal's structure or ground state is in some doubt; see the notes after the results.", "structure": {"cell": {"a": 3.979, "c": 15.926}, "sites": [["Co", "1a", 0, 0, 0], ["Pt", "1c", 0.5, 0.5, 0], ["Pt", "1d", 0.5, 0.5, 0.5], ["Pt", "2h", 0.5, 0.5, 0.2452], ["Pt", "4i", 0, 0.5, 0.1167], ["Pt", "4i", 0, 0.5, 0.3727], ["In", "1b", 0, 0, 0.5], ["In", "2g", 0, 0, 0.2456]], "relaxed_in": "r²SCAN", "starting_structure": "a calculated one from the Alexandria database"}, "values": {"anisotropy_constant_MJ_per_m3": 0.38, "anisotropy_energy_meV_per_magnetic_atom": 0.59, "easy_axis": "c", "direction_is_clear_of_the_k_point_error": true, "spin_magnetisation_T": 0.15, "orbital_moments_μB": {"spins along c": {"Co": 0.055, "Pt1": 0.072, "Pt2": 0.005, "Pt3": 0.01, "Pt4": 0.031, "Pt5": -0.001}, "spins along [110]": {"Co": 0.048, "Pt1": 0.037, "Pt2": 0.006, "Pt3": 0.014, "Pt4": 0.028, "Pt5": 0.002}}}, "ground_state": {"method": "r²SCAN", "program": "dft", "energy_above_hull_meV_per_atom": 8, "magnetic_order": "ferromagnetic", "kind_of_order_is_decided_in_this_method": false}, "notes_on_the_results": {"notes": ["Spin–orbit coupling is added to the collinear state by second variation. In r²SCAN the spin moments within atomic spheres are Co 2.36, Pt1 0.19, Pt3 0.05, Pt4 0.16 μB.", "The easy axis is c. Spins at right angles to it, along [110], cost 0.59 meV per magnetic atom more, so K = 0.375 MJ/m³, to within about 0.072 from the k-points and how they are summed.", "In meV per magnetic atom, the energy along [110] less that along c is made of +0.51 from spin–orbit coupling in second variation with smearing, +0.11 from removing the smearing and −0.03 from the dipolar fields between the atoms (without a sample's shape). Half the change in each element's spin–orbit energy is Co +0.07, Pt +0.23, In +0.06. That splits what two elements cause together equally between them, and would add up to the first part if second order were exact.", "Orbital moments are means over a site's atoms, projected on orthogonalised (Löwdin) atomic orbitals, in second variation, and positive where parallel to the atom's spin.", "The anisotropy field 2|K|/M would be 6.4 T and the hardness 4.63, but no field, magnetic hardness or energy product is given as a value where μ₀M is under 0.2 T.", "The dipolar part is summed over the spin density of the run without spin–orbit coupling. It leaves out each atom's field on itself, taking an atom to be all the points that lie nearest to it.", "In its projected form, r²SCAN sees the spin density only along the direction that is being tested, so a tilt of the spins away from that direction has no exchange field.", "The finest k-mesh has 5,400 points. The directions' energies are summed on it by tetrahedra, which have no smearing but converge more slowly with the k-mesh. The density, the spin and orbital moments and the elements' shares have a Gaussian smearing of 0.1 eV. The PAW data and the cutoff, of 627 eV, are the defaults of the DFT code.", "The remaining notes are on the crystal's structure and ground state.", "The magnetic order is undecided, since the lowest states are too close to rank with confidence."]}, "run_times": {"this_property": ["r²SCAN single point (16 atoms, 200 k-points, spin-polarised): 52 s on 8 vCPUs (Intel Xeon).", "NumPy and SciPy, dipolar sum over the spin density: 9 s on 8 vCPUs (Intel Xeon).", "r²SCAN single point with force-theorem magnetic anisotropy, continued from the converged state, 2 runs (16 atoms, 200 k-points, spin-polarised): 8.3 min (1,600-point k-mesh for the non-self-consistent bands) and 12 min (5,400-point k-mesh for the non-self-consistent bands) on 8 vCPUs (Intel Xeon).", "Together these used 2.9 vCPU-hours."]}}